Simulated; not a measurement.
{"formula": "ThC2", "space_group": "C2/c", "property": "relaxed structure and ground state", "method": {"name": "RPBE", "program": "dft", "in_general": "The crystal is relaxed with density functional theory in a plane-wave PAW code, using RPBE, a GGA functional, with spin. DFT starts from a learned potential's guess (PET-MAD or PET-OMat) where that lies near the starting structure, and from the starting structure too where the guess goes far. A few collinear magnetic orders are tried wherever a moment survives, and the relaxation keeps the starting symmetry unless such an order lowers it. All this is at 0 K, for perfectly ordered crystals, without zero-point energy, spin–orbit coupling, a Hubbard U or long-range dispersion forces."}, "notes": ["Thorium has no stable isotope, so this crystal is radioactive."], "structure": {"cell": {"a": 6.759, "b": 4.284, "c": 6.784, "beta": 103.44}, "sites": [["Th", "4e", 0, 0.2121, 0.25], ["C", "8f", 0.1988, 0.3673, 0.9467]], "relaxed_in": "RPBE", "starting_structure": "a calculated one from the Materials Project", "before_relaxation": {"space_group": "C2/c", "cell": {"a": 6.728, "b": 4.269, "c": 6.728, "beta": 103.74}, "sites": [["Th", "4e", 0, 0.2111, 0.25], ["C", "8f", 0.1994, 0.3677, 0.9469]]}}, "values": {"volume_Å3_per_atom": 15.92, "density_g_per_cm3": 8.9, "formation_energy_eV_per_atom": -0.244, "band_gap_eV": 0.0, "magnetic_order": "none"}, "notes_on_the_results": {"notes": ["Relaxed ThC₂: space group C2/c, 6 atoms in the primitive cell, 15.92 Å³ per atom, 8.90 g/cm³", "Neighbours: Th has 10 C at 2.45 to 2.99 Å and 6 Th (2 at 3.85 and 4 at 4.00 Å). C has 1 C at 1.33 Å and 5 Th at 2.45 to 2.99 Å.", "Formation energy: −0.244 eV per atom, from fcc Th (space group Fm-3m) and graphite (space group P6_3/mmc).", "Magnetism: no moments. No lower state came from starting with parallel spins.", "Band gap (RPBE): none, so it is a metal. The density of states at the Fermi level, averaged over about 0.1 eV, is 0.38 per eV per atom."]}, "run_times": {"this_calculation": ["RPBE single point, 5 runs (6 atoms): from 5 s (384 k-points, spin-polarised, light settings) to 10 s (384 k-points, light settings) on 4 vCPUs, summing to 35 s.", "RPBE relaxation, 2 runs (6 atoms): 8 s (486 k-points, 6 steps) and 10 s (864 k-points, 4 steps) on 16 vCPUs.", "RPBE single point with band energies (6 atoms, 500 k-points, bands at 554 k-points): 6 s on 16 vCPUs (AMD EPYC).", "Together these used 8.7 vCPU-minutes."]}}